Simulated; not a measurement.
{"formula": "LaCuSn", "space_group": "F-43m", "property": "optical response and colour of a metal", "method": {"name": "r²SCAN", "program": "dft", "known_error": "In our tests on 21 metals, its reflectance near 633 nm missed the measured one by 4 percentage points in the median, but by 19 to 28 in copper, TiN and AuAl₂, and in an earlier test by 38 in VN."}, "notes": ["The spectrum is that of independent particles, without local fields or spin–orbit coupling. The free electrons' damping isn't calculated, but taken as 0.1 eV. The transitions between bands are smeared by 0.1 eV, and their lifetimes, which would smooth peaks and dips, are left out.", "A reflectance is a flat surface's at normal incidence, and the colour is that of its mirror reflection in daylight. They and ε are means over polarisations. The film is free-standing and has that mean ε, and the sunlight is AM1.5G. The sphere is far smaller than the wavelength, and a value for a range is a mean over photon energy. The dip is the lowest clear local minimum from 390 to 750 nm, and its place is only rough.", "r²SCAN puts the filled d bands of Cu too high, so any transitions from them begin too low, in a true metal by some tenths of an eV. r²SCAN misplaces the f levels of La, so the transitions from or to them are unreliable."], "caution": "Some of these results are doubtful; see the notes after them.", "structure": {"cell": {"a": 6.731}, "sites": [["La", "4a", 0, 0, 0], ["Cu", "4c", 0.25, 0.25, 0.25], ["Sn", "4b", 0.5, 0.5, 0.5]], "relaxed_in": "r²SCAN", "starting_structure": "a calculated one from the Open Quantum Materials Database"}, "values": {"unscreened_plasma_energy_of_free_electrons_eV": null, "lowest_plasmon_eV": null, "interband_onset_eV": null, "reflectance_percent": {"450 nm": 45, "550 nm": 44, "633 nm": 46, "650 nm": 47}, "permittivity_at_633_nm": {"ε1": 6.6, "ε2": 17}, "dip_in_reflectance": {"wavelength_nm": 420, "reflectance_percent": 40}, "interband_ε2": {"0.5 eV": 15, "0.75 eV": 21, "1 eV": 22, "1.25 eV": 22, "1.5 eV": 20, "2 eV": 17, "3 eV": 12, "5 eV": 8.7}, "colour_CIELAB": {"L*": 73, "a*": 2, "b*": 1, "C*": 2}, "sunlight_absorbed_by_an_opaque_piece_percent": 52, "daylight_through_a_10_nm_film_percent": 29, "absorption_of_a_small_sphere_in_water_um2_per_um3": {"400 to 700 nm": 13, "700 to 1350 nm": 4.3}, "mean_interband_ε2_from_800_to_2500_nm": 21}, "ground_state": {"method": "r²SCAN", "program": "dft", "energy_above_hull_meV_per_atom": 10, "magnetic_order": "none"}, "notes_on_the_results": {"notes": ["In this method it is a semimetal, whose few free carriers depend on how the Fermi level is smeared. Their plasma energy comes out about 0.8 eV, which is too rough to count as a value, and the plasmon gets none either.", "Up to 8 eV, the mean ε₂ of the transitions between bands has local peaks of 23 at 1.1 eV, 17 at 4.4 eV and 8.0 at 5.8 eV. It is already over 1 at 0.3 eV, the lowest energy that is looked at, so no onset is given.", "Between 0.5 and 5 eV, a small sphere of it in water absorbs with its most prominent peak at 3.92 eV, where its cross-section for each volume is 30 μm² per μm³ and ε is 2.5 + 10i. By 5 eV that cross-section has risen further, to 60. The sphere's plasmon needs ε₁ near −3.5 and a small ε₂.", "The remaining notes are on the crystal's structure and ground state.", "The crystal lies 10 meV per atom above another structure of this formula, one from the Materials Project in space group P6_3/mmc.", "The ground state's bands, in r²SCAN, touch or overlap only slightly, and that functional can close a real gap."]}, "run_times": {"this_property": ["r²SCAN single point with independent-particle optics (3 atoms, 9×9×9 k-mesh, 56 bands, k·p interpolation between the k-points): 30 s on 4 vCPUs (Intel Xeon)."]}}